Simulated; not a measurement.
{"formula": "La8Ru2In", "space_group": "C2/m", "property": "electric field gradients and quadrupole couplings", "method": {"name": "r²SCAN", "program": "dft", "known_error": "These runs use the DFT code's usual PAW data, as the ground state did."}, "notes": ["The gradients are for atoms at rest. Vzz is the tensor's principal value of largest size. A coupling is the size of eQVzz/h, for the isotope's tabulated quadrupole moment Q (Stone, IAEA, INDC(NDS)-0833, 2021). A site's number counts its element's sites in the structure's order.", "Spin–orbit coupling is left out, which can move the gradients at and beside In. In our tests it moved some heavy elements' by next to nothing, and Bi's in Bi₂Se₃ by over half.", "At La1, La2, La3 and Ru, a coarser mesh of k-points may change the gradient by up to a quarter, or by 0.04 × 10²¹ V/m² where it is small.", "The gradients are those of the magnetic state, whose order, uneven filling of the orbitals or slight distortion can give a site a gradient or an asymmetry that the structure's symmetry forbids. Where it makes a site's atoms differ, the largest is given. An NQR line leaves out the hyperfine field of that order, which would split it."], "caution": "The crystal's structure or ground state is in some doubt; see the notes after the results.", "structure": {"cell": {"a": 8.923, "b": 14.337, "c": 5.588, "beta": 102.29}, "sites": [["La", "4g", 0, 0.2512, 0], ["La", "4i", 0.4016, 0, 0.2086], ["La", "8j", 0.2021, 0.1267, 0.5496], ["Ru", "4h", 0, 0.2853, 0.5], ["In", "2a", 0, 0, 0]], "relaxed_in": "r²SCAN", "starting_structure": "a calculated one from the Alexandria database"}, "values": {"sites": {"La1": {"Vzz_1e21_V_per_m2": 10.4, "asymmetry": 0.01, "isotope": "139La", "quadrupole_coupling_size_MHz": 51.6, "highest_NQR_line_MHz": 11.1}, "La2": {"Vzz_1e21_V_per_m2": 19.8, "asymmetry": 0.13, "isotope": "139La", "quadrupole_coupling_size_MHz": 98.8, "highest_NQR_line_MHz": 21.1}, "La3": {"Vzz_1e21_V_per_m2": 7.39, "asymmetry": 0.41, "isotope": "139La", "quadrupole_coupling_size_MHz": 36.8, "highest_NQR_line_MHz": 7.74}, "Ru": {"Vzz_1e21_V_per_m2": 6.83, "asymmetry": 0.77, "isotope": "101Ru", "quadrupole_coupling_size_MHz": 75.9, "highest_NQR_line_MHz": 20.9}, "In": {"Vzz_1e21_V_per_m2": 3.51, "asymmetry": 0.64, "Vzz_axis": "at 44° to its shortest bond (to La)", "isotope": "115In", "quadrupole_coupling_size_MHz": 65.6, "highest_NQR_line_MHz": 10.6}}}, "ground_state": {"method": "r²SCAN", "program": "dft", "energy_above_hull_meV_per_atom": 103, "magnetic_order": "antiferromagnetic", "kind_of_order_is_decided_in_this_method": false}, "notes_on_the_results": {"notes": ["By Löwdin's projections in the DFT code, In's p orbital along the axis of Vzz holds 0.81 electrons, and the two across it 0.81 each on average. These counts move charge from anions to cations, so they compare only between sites with like neighbours, and to about 0.03 electron. In our tests an imbalance of under 0.2 electron followed the gradient poorly.", "The remaining notes are on the crystal's structure and ground state.", "The magnetic order is undecided, since the lowest states are too close to rank with confidence. DFT often gives a metal weak moments that the real one lacks, so this one's may not be real."]}, "run_times": {"this_property": ["r²SCAN single point with electric field gradients (22 atoms, 294 k-points, spin-polarised): 17 min on 16 vCPUs (Intel Xeon).", "r²SCAN single point with electric field gradients on a coarser k-mesh as a check (22 atoms, 144 k-points, spin-polarised): 7.5 min on 16 vCPUs (Intel Xeon).", "r²SCAN single point, 2 runs (22 atoms, 144 k-points, spin-polarised): 3.4 to 14 min each on 16 vCPUs.", "Together these used 11 vCPU-hours."]}}